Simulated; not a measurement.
{"formula": "KBa4Np3O12", "space_group": "Im-3m", "property": "band gap", "method": {"name": "HSE06, without phonons or spin–orbit coupling", "program": "dft", "known_error": "We have no test on such magnets, and in our tests on four magnetic dioxides of actinides HSE06 missed the measured gap by 0.3 eV on average."}, "notes": ["Spin–orbit coupling, which is left out, splits a partly filled f shell, and may change this gap markedly.", "The remaining notes are on the crystal's structure and ground state.", "A partly filled 5f shell has several states in r²SCAN, and a calculation can end in one that is up to 0.1 eV per atom above the lowest, with another gap and another ranking of the magnetic orders.", "The ground state's moments on neptunium are the spins alone, without the orbital moments that spin–orbit coupling brings. The real moments on neptunium, and their order, may be quite different, or they may vanish.", "r²SCAN puts the filled 5f levels of neptunium too high and the empty ones too low, so the real gap may be much wider than r²SCAN's, as it was by 1.5 to 2 eV in our tests of three dioxides.", "r²SCAN can choose the wrong magnetic order, or give one to a crystal that really has none."], "caution": "The crystal's structure or ground state is in some doubt; see the notes after the results.", "values": {"band_gap_eV": 3.15, "gap_type": null, "least_direct_gap_eV": null, "band_gap_with_spin_orbit_eV": null}, "structure": {"cell": {"a": 8.851}, "sites": [["K", "2a", 0, 0, 0], ["Ba", "8c", 0.25, 0.25, 0.25], ["Np", "6b", 0, 0.5, 0.5], ["O", "12d", 0.25, 0, 0.5], ["O", "12e", 0.2776, 0, 0]], "relaxed_in": "r²SCAN", "starting_structure": "a calculated one from the Alexandria database"}, "ground_state": {"method": "r²SCAN", "program": "dft", "energy_above_hull_meV_per_atom": 40, "band_gap_eV": 0.93, "band_gap_with_spin_orbit_eV": 0.77, "magnetic_order": "antiferromagnetic"}, "notes_on_the_results": {"notes": ["Whether the gap is direct is left open, since the calculated cell, of 40 atoms, is nearly 8 copies of a smaller one, whose bands it folds together.", "HSE06 with spin–orbit coupling isn't set up here for magnets. The change that the coupling makes in r²SCAN would leave a gap of 2.99 eV, but what it does to this partly filled shell there needn't hold in HSE06.", "The remaining notes are on the crystal's structure and ground state.", "In its magnetic order, a distortion strains the crystal by up to 0.4% and shifts atoms by up to 0.02 Å, which is averaged out in the structure that is given.", "The ground state's band edges weren't searched for again with spin–orbit coupling, so its gap with that may be too wide."]}, "run_times": {"this_property": ["HSE06 single point with band energies, 2 runs (40 atoms, 16 k-points, bands at 3 k-points, spin-polarised): 20 to 25 min each on 32 vCPUs (Intel Xeon).", "PBEsol+U single point, 2 runs (40 atoms, 4 k-points, spin-polarised): 35 to 65 s each on 4 vCPUs (Intel Xeon).", "PBEsol+U search for the lowest filling of the orbitals (40 atoms, 4 k-points, spin-polarised, light settings): 10 min on 4 vCPUs (Intel Xeon).", "Together these used 25 vCPU-hours."]}}